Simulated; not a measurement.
{"formula": "Ba2Zn2Ga2Cr7Sn2O22", "space_group": "P-3m1", "property": "phonon spectrum", "method": {"name": "harmonic phonons by finite displacements in r²SCAN+U", "program": "The DFT code for the forces and phonopy 4.13 for the interpolation, with our own scripts for the force constants and sums", "known_error": "In our tests on crystals that r²SCAN makes magnetic metals, the highest optical frequency at Γ, without any longitudinal shift, was typically 4% from the measured one and at worst 19% (12 crystals), but it gave a stable ferromagnet (hcp Co) a large imaginary mode in two programs."}, "notes": ["The force constants are from frozen waves at 4 distinct wavevectors, on a superlattice that is at least 11 Å across. The softest waves were calculated again with more k-points.", "The electrons are smeared by 0.15 eV, which weakens any anomaly that comes from the Fermi surface.", "The sums over the modes are given whether or not the crystal survives to each temperature, and leave out anharmonicity, thermal expansion, the electrons' part and the spins' part.", "The forces are those of its calculated ferrimagnetic order at 0 K.", "The k-points can move a metal's low modes far: in our tests a denser mesh raised one by half in one metal, and made a large imaginary one real in another.", "An instability that the Fermi surface causes between the calculated wavevectors could be missed, as could a weak one to a uniform strain.", "The Debye temperature is that of a Debye spectrum with the same mean frequency, and can lie far from the usual one, which rests on the sound waves.", "The dispersion's lines are in the reciprocal axes of the conventional cell, and run from Γ up to the wave that doubles the primitive cell. A point with * is interpolated, which is least sure for the lowest branches, and can make a real mode imaginary. Only the lowest and the highest modes are listed, and … stands for the rest.", "The values leave out spin–orbit coupling.", "The remaining notes are on the crystal's structure and ground state.", "r²SCAN+U can choose the wrong magnetic order, or give one to a crystal that really has none."], "caution": "Some of these results are doubtful; see the notes after them.", "values": {"has_imaginary_modes": false, "highest_frequency_cm-1": 754, "optical_frequencies_at_gamma_cm-1": [62, 62, 78, 78, 82, 91, 105, 105, 126, 129, 129, 136, 145, 145, 159, 166, 167, 167, 175, 181, 181, 188, 198, 202, 202, 205, 205, 208, 213, 213, 230, 230, 260, 260, 263, 263, 269, 269, 271, 290, 290, 317, 317, 320, 320, 334, 358, 372, 372, 383, 383, 394, 394, 394, 404, 417, 417, 425, 440, 446, 446, 450, 450, 464, 464, 475, 475, 477, 485, 485, 489, 493, 493, 493, 493, 497, 497, 503, 503, 503, 508, 522, 530, 530, 532, 532, 562, 562, 564, 564, 588, 588, 593, 601, 601, 624, 626, 631, 631, 633, 633, 640, 661, 691, 700, 744, 745, 754], "frequencies_at_zone_boundary_cm-1": {"A": [31, 31, 41, 41, 58, 65, 92, 95, 95, 95, 95, 119, 128, 128, 136, 147, 147, 159, 164, 164, 166, 176, 182, 182, 189, 197, 202, 202, 205, 205, 209, 212, 216, 231, 231, 258, 258, 263, 263, 267, 268, 268, 293, 293, 314, 314, 322, 322, 348, 349, 375, 375, 380, 380, 390, 394, 394, 404, 417, 417, 427, 440, 446, 446, 450, 450, 464, 464, 475, 475, 479, 485, 485, 487, 493, 493, 493, 493, 497, 497, 503, 503, 503, 509, 522, 530, 530, 532, 532, 563, 563, 564, 564, 588, 588, 593, 601, 601, 624, 626, 631, 631, 633, 633, 639, 662, 691, 701, 743, 745, 753], "L": [70, 74, 78, 93, 95, 100, 112, 121, 124, 125, 127, 138, 140, 154, 160, 163, 164, 167, 173, 174, 180, 190, 192, 193, 198, 200, 202, 205, 210, 216, 224, 227, 243, 244, 252, 257, 268, 276, 281, 281, 290, 294, 297, 300, 301, 303, 308, 313, 321, 324, 326, 334, 355, 386, 387, 390, 391, 410, 413, 419, 422, 426, 444, 445, 450, 452, 454, 459, 460, 461, 466, 470, 471, 474, 483, 484, 486, 491, 495, 497, 508, 512, 514, 518, 526, 528, 542, 543, 554, 569, 572, 577, 578, 578, 587, 588, 596, 602, 624, 632, 634, 637, 639, 644, 650, 658, 679, 710, 729, 743, 749], "M": [70, 74, 78, 94, 94, 101, 114, 116, 117, 128, 132, 139, 141, 154, 158, 164, 165, 167, 170, 177, 180, 188, 195, 195, 195, 200, 200, 204, 206, 212, 231, 234, 243, 244, 250, 253, 260, 280, 282, 289, 292, 292, 295, 298, 300, 301, 307, 314, 321, 324, 326, 334, 355, 386, 387, 390, 392, 407, 419, 420, 421, 422, 444, 445, 449, 452, 455, 459, 460, 461, 466, 470, 471, 475, 483, 484, 485, 491, 495, 497, 508, 512, 515, 518, 526, 528, 542, 543, 554, 569, 572, 577, 578, 578, 587, 588, 596, 602, 625, 632, 634, 637, 640, 644, 647, 660, 679, 712, 728, 743, 750]}, "dispersion_cm-1": {"(ζ, 0, 0)": {"ζ = 0": [0, 0, 0, 62, 62, 78, 78, 82, 91, 105, 105, 126, 129, 129, 136, 145, 145, 159, 166, 167, 167, 175, 181, 181, "…", 691, 700, 744, 745, 754], "ζ = 1/4*": [53, 62, 73, 80, 82, 88, 94, 102, 104, 106, 129, 129, 138, 150, 159, "…", 685, 701, 726, 746, 754], "ζ = 1/2": [70, 74, 78, 94, 94, 101, 114, 116, 117, 128, 132, 139, 141, 154, 158, "…", 679, 712, 728, 743, 750]}, "(ζ, ζ, 0)": {"ζ = 0": [0, 0, 0, 62, 62, 78, 78, 82, 91, 105, 105, 126, 129, 129, 136, 145, 145, 159, 166, 167, 167, 175, 181, 181, "…", 691, 700, 744, 745, 754], "ζ = 1/3*": [71, 71, 80, 96, 96, 104, 121, 135, 135, 139, 144, 144, 152, 152, 156, 156, 161, 169, 171, 178, 178, 178, "…", 655, 668, 668, 711, 732, 745, 745], "ζ = 1/2": [70, 74, 78, 94, 94, 101, 114, 116, 117, 128, 132, 139, 141, 154, 158, "…", 679, 712, 728, 743, 750]}, "(0, 0, ζ)": {"ζ = 0": [0, 0, 0, 62, 62, 78, 78, 82, 91, 105, 105, 126, 129, 129, 136, 145, 145, 159, 166, 167, 167, 175, 181, 181, "…", 691, 700, 744, 745, 754], "ζ = 1/4*": [18, 18, 33, 53, 53, 78, 85, 85, 91, 102, 102, 123, 128, 128, 136, 146, 146, 159, 166, 166, 166, 176, "…", 691, 700, 744, 745, 754], "ζ = 1/2": [31, 31, 41, 41, 58, 65, 92, 95, 95, 95, 95, 119, 127, 127, 136, 147, 147, 159, 164, 164, 167, 176, "…", 691, 701, 743, 745, 753]}}, "density_of_states": {"bin_width_cm-1": 40, "percent_of_modes": [0, 3, 5, 6, 9, 7, 7, 5, 5, 5, 4, 10, 9, 5, 7, 5, 4, 1, 3]}, "mean_frequency_cm-1": 377, "mean_frequency_by_element_cm-1": {"Ba": 93, "Zn": 189, "Ga": 255, "Cr": 331, "Sn": 206, "O": 461}, "debye_temperature_of_the_mean_frequency_K": 723, "widest_gap_cm-1": 16, "branch_groups": [{"branches": 98, "range_cm-1": [0, 607], "kinetic_energy_percent": {"O": 55, "Cr": 21}}, {"branches": 9, "range_cm-1": [623, 691], "kinetic_energy_percent": {"O": 91}}, {"branches": 1, "range_cm-1": [700, 712], "kinetic_energy_percent": {"O": 94}}, {"branches": 3, "range_cm-1": [722, 754], "kinetic_energy_percent": {"O": 94}}], "zero_point_energy_meV_per_atom": 70.1, "vibrational_free_energy_meV_per_atom": {"50 K": 70, "100 K": 69, "200 K": 61, "298 K": 46, "600 K": -34, "1000 K": -195}, "vibrational_entropy_J_per_K_mol_atoms": {"50 K": 0.9, "100 K": 3.9, "200 K": 11.0, "298 K": 17.6, "600 K": 32.4, "1000 K": 44.5}, "isochoric_heat_capacity_J_per_K_mol_atoms": {"50 K": 2.2, "100 K": 6.7, "200 K": 14.3, "298 K": 18.6, "600 K": 23.0, "1000 K": 24.2}, "isochoric_specific_heat_at_298_K_J_per_g_K": 0.46, "mean_on_site_force_constant_N_per_m": {"Ba": 81, "Zn": 163, "Ga": 365, "Cr": 390, "Sn": 376, "O": 224}, "rms_displacement_along_one_axis_at_298_K_Å": {"Ba": 0.088, "Zn": 0.07, "Ga": 0.063, "Cr": 0.056, "Sn": 0.056, "O": 0.073}, "rms_displacement_along_one_axis_at_0_K_Å": {"Ba": 0.038, "Zn": 0.039, "Ga": 0.035, "Cr": 0.035, "Sn": 0.029, "O": 0.053}, "rms_displacement_by_axis_at_298_K_Å": {"Ba": {"c": 0.096, "perpendicular to c": 0.083}, "Zn": {"c": 0.074, "perpendicular to c": 0.068}, "Ga": {"c": 0.067, "perpendicular to c": 0.06}, "Cr": {"c": 0.06, "perpendicular to c": 0.054}, "Sn": {"c": 0.058, "perpendicular to c": 0.054}, "O": {"c": 0.075, "perpendicular to c": 0.073}}}, "structure": {"cell": {"a": 5.881, "c": 14.231}, "sites": [["Ba", "2d", "1/3", "2/3", 0.4247], ["Zn", "2d", "1/3", "2/3", 0.9551], ["Ga", "2c", 0, 0, 0.3728], ["Cr", "1a", 0, 0, 0], ["Cr", "6i", 0.1685, 0.8315, 0.1688], ["Sn", "2d", "1/3", "2/3", 0.6826], ["O", "2c", 0, 0, 0.2396], ["O", "2d", "1/3", "2/3", 0.0952], ["O", "6i", 0.1509, 0.8491, 0.9121], ["O", "6i", 0.1733, 0.8267, 0.5931], ["O", "6i", 0.493, 0.507, 0.2409]], "relaxed_in": "r²SCAN+U (U = 1 eV on Cr)", "starting_structure": "a calculated one from the Materials Project"}, "ground_state": {"method": "r²SCAN+U", "program": "dft", "energy_above_hull_meV_per_atom": 0, "magnetic_order": "ferrimagnetic", "kind_of_order_is_decided_in_this_method": false}, "notes_on_the_results": {"notes": ["The zone's boundary is listed only where a wave doubles the cell. The softest mode there has 32% of its kinetic energy on Cr, 27% on O, 16% on Sn and 13% on Zn, and moves the atoms mostly perpendicular to c.", "It's calculated as a metal, without LO–TO splitting, so if the real crystal has a gap, the top of each band of modes may be too low.", "The remaining notes are on the crystal's structure and ground state.", "The magnetic order is undecided, since the lowest states are too close to rank with confidence.", "The ground state's Fermi level lies less than 0.1 eV below a gap of about 2.3 eV, with 1 hole between them for every 37 atoms. A functional without exact exchange, or a high symmetry, can spread out a carrier that the real crystal traps.", "The crystal comes out as a metal with its U, which suits insulators: a U favours moments, and an order of charges or orbitals that would open a gap can be missed."]}, "run_times": {"this_property": ["r²SCAN+U single point, 116 runs (spin-polarised): from 82 s (37 atoms, 192 k-points) to 19 min (74 atoms, 96 k-points) on 16 vCPUs, summing to 18 h.", "r²SCAN+U single point, 15 runs (74 atoms, 200 k-points, spin-polarised): 9.8 to 16 min each on 32 vCPUs (Intel Xeon), summing to 3.0 h.", "phonopy, phonon spectrum and thermal properties from given force constants (37 atoms): 4 s on 4 vCPUs (Intel Xeon).", "phonopy, phonon density of states from given force constants (37 atoms): 2 s on 4 vCPUs (AMD EPYC).", "phonopy, phonon dispersion from given force constants (37 atoms): 1 s on 4 vCPUs (AMD EPYC).", "Together these used 389 vCPU-hours."]}}